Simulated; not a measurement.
{"formula": "Sr2Pd3Au", "space_group": "R-3m", "property": "Mössbauer parameters", "of": {"nucleus": "197Au"}, "method": {"name": "r²SCAN", "program": "dft", "known_error": "Those of linear gold(I) were 11 to 38% too small, and those of square-planar gold(III) up to 1.9 mm/s off, most of all where the measured one is near zero."}, "notes": ["Spin–orbit coupling is left out, which can move the gradients at and beside Au. In our tests it moved some heavy elements' by next to nothing, and Bi's in Bi₂Se₃ by over half.", "The line was fitted to shifts from −1.47 to +2.45 mm/s, so one outside that range may be further off."], "structure": {"cell": {"a": 5.645, "c": 13.58}, "sites": [["Sr", "6c", 0, 0, 0.3751], ["Pd", "9d", 0.5, 0, 0.5], ["Au", "3a", 0, 0, 0]], "relaxed_in": "r²SCAN", "starting_structure": "a calculated one from the Alexandria database"}, "values": {"sites": {"Au": {"isomer_shift_mm_per_s": null, "quadrupole_splitting_mm_per_s": -3.47, "Vzz_1e21_V_per_m2": -32.7, "asymmetry": 0, "Vzz_axis": "along c"}}}, "ground_state": {"method": "r²SCAN", "program": "dft", "energy_above_hull_meV_per_atom": 0, "magnetic_order": "none"}, "notes_on_the_results": {"notes": ["The parameters are for atoms at rest. Velocities are for the γ ray of 77.3 keV. The splitting has the sign of eQVzz, for the ground level's tabulated quadrupole moment Q of +547 mb (Stone, IAEA, INDC(NDS)-0833, 2021).", "At Au the isomer shift comes out as +4.18 mm/s.", "By Löwdin's projections in the DFT code, Au's d orbitals hold 9.65 electrons, and dxy + dx²−y² − (dxz + dyz)/2 − dz² is +0.02, with z along the axis of Vzz. These counts move charge from anions to cations, so they compare only between sites with like neighbours, and to about 0.03 electron. A positive imbalance makes Vzz more positive, but uneven p orbitals, which aren't counted, often outweigh it.", "The isomer shift is against a source in Pt, from the density at the nucleus by a straight line that is fitted to the measured shifts of 12 sites. It misses those by nearly a fifth of their range, so the shift isn't given as a value."]}, "run_times": {"this_property": ["r²SCAN single point with electric field gradients (6 atoms, 15×15×15 k-mesh): 2.5 min on 4 vCPUs (Intel Xeon).", "r²SCAN single point with electric field gradients on a coarser k-mesh as a check (6 atoms, 12×12×12 k-mesh): 26 s on 4 vCPUs (Intel Xeon).", "r²SCAN single point (6 atoms, 9×9×9 k-mesh): 20 s on 4 vCPUs (AMD EPYC).", "Together these used 13 vCPU-minutes."]}}